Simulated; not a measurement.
{"formula": "GdScS3", "space_group": "Pnma", "property": "electronic permittivity and Born charges", "method": {"name": "HSE06 perturbation theory, with the ions held, on the structure from r²SCAN, in its magnetic order", "program": "dft", "known_error": "In our tests of HSE06 on 15 magnetic insulators, beside four in which it gave no value or didn't finish, the electronic permittivity was typically 6% from the measured one, and no crystal's mean error was much over 10%, except in two compounds of Eu, whose values were 20 and 51% too high."}, "notes": ["The indices and the reflectance, at normal incidence, hold well below the gap and above the vibrations, and the polarisability is by Clausius and Mossotti's relation. A single permittivity is a mean over directions, and the single index and the reflectance follow from the mean electronic permittivity. The principal indices are listed lowest first, and the birefringence is their spread.", "Tensors have x along a and y in the plane of a and b, and a Born tensor is that of the atom at its site's listed position, with a row for each direction of the field. An element's sites are numbered in the structure's order.", "The structure's stability wasn't tested in HSE06.", "The remaining notes are on the crystal's structure and ground state.", "The gap in r²SCAN is typically 20 to 30% too narrow, by our tests.", "r²SCAN can choose the wrong magnetic order, or give one to a crystal that really has none."], "caution": "Some of these results are doubtful; see the notes after them.", "structure": {"cell": {"a": 7.055, "b": 9.525, "c": 6.418}, "sites": [["Gd", "4c", 0.0993, 0.25, 0.4611], ["Sc", "4a", 0, 0, 0], ["S", "4c", 0.4549, 0.25, 0.6396], ["S", "8d", 0.1855, 0.5681, 0.6769]], "relaxed_in": "r²SCAN", "starting_structure": "a measured one from the Crystallography Open Database"}, "values": {"electronic_permittivity": 6.75, "refractive_index": 2.6, "principal_refractive_indices": [2.572, 2.577, 2.643], "birefringence": 0.071, "reflectance_below_the_gap": 0.197, "electronic_polarisability_Å3_per_formula_unit": 16.9, "electronic_permittivity_tensor": [[6.99, 0, 0], [0, 6.64, 0], [0, 0, 6.61]], "born_charges_e": [{"site": "Gd", "mean": 4.01, "tensor": [[4.37, 0, 0], [0, 3.62, 0], [0.18, 0, 4.02]]}, {"site": "Sc", "mean": 4.06, "tensor": [[4.32, -0.16, -0.03], [-0.08, 3.99, -0.11], [0.46, 0.36, 3.87]]}, {"site": "S1", "mean": -2.7, "tensor": [[-2.19, 0, -0.75], [0, -3.3, 0], [-0.55, 0, -2.62]]}, {"site": "S2", "mean": -2.68, "tensor": [[-3.25, 0.21, 0.56], [0.21, -2.15, -0.16], [0.47, -0.19, -2.64]]}]}, "ground_state": {"method": "r²SCAN", "program": "dft", "energy_above_hull_meV_per_atom": 0, "magnetic_order": "antiferromagnetic", "kind_of_order_is_decided_in_this_method": false}, "notes_on_the_results": {"notes": ["Those differ slightly, which adds to the error of any difference between the runs, and can by itself fail a check.", "The field's first k-mesh was too coarse, so HSE06's response is from a finer one.", "The remaining notes are on the crystal's structure and ground state.", "The magnetic order is undecided, since the lowest states are too close to rank with confidence.", "The gap depends on the order: in r²SCAN and on the same k-points, another state, with a net moment of 3.5 μB per formula unit, has a gap that is 0.07 eV narrower."]}, "run_times": {"this_property": ["HSE06 single point (20 atoms, 12 k-points, spin-polarised): 66 s on 16 vCPUs (AMD EPYC).", "HSE06 DFPT permittivity and Born charges with their ground state (20 atoms, 12 k-points, spin-polarised): 17 min on 32 vCPUs (AMD EPYC).", "PBEsol single point (20 atoms, 24 k-points, spin-polarised): 36 s on 4 vCPUs (Intel Xeon).", "PBEsol single point (20 atoms, 96 k-points, spin-polarised): 24 s on 16 vCPUs (Intel Xeon).", "PBEsol single point with band energies, 2 runs (20 atoms, 96 k-points, spin-polarised): 31 s (bands at 22 k-points) and 76 s (bands at 57 k-points) on 16 vCPUs (Intel Xeon).", "HSE06 DFPT permittivity and Born charges with their ground state (20 atoms, 54 k-points, further k-points of its own for the field's response, spin-polarised): 45 min on 32 vCPUs (Intel Xeon).", "Together these used 34 vCPU-hours."]}}